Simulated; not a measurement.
{"formula": "Ac2Pd2Au", "space_group": "Cmmm", "property": "Bader charges", "method": {"name": "r²SCAN, with Bader's analysis of the density", "program": "our DFT code", "known_error": "In our tests on over 100 crystals, our DFT code's and VASP's mean charges of an element differed by 0.01 e in the median, and by about 0.3 e at most, in perchlorates, where our DFT code's match a calculation with all the electrons."}, "notes": ["A Bader charge is not an oxidation state: in a salt it's usually smaller, and in an alloy it also counts how the atoms share the space.", "Our own script averages the atoms' charges, and gives any maximum of the density on a bond between two like atoms of a non-metal or metalloid to those atoms.", "Electrons between the atoms, as in an electride, count as an atom's unless the density has a maximum there.", "The values leave out spin–orbit coupling."], "values": {"mean_charges_e": {"Ac": 1.63, "Pd": -1.02, "Au": -1.23}, "mean_basin_volumes_Å3": {"Ac": 25.6, "Pd": 23.5, "Au": 32.0}}, "structure": {"cell": {"a": 4.252, "b": 15.07, "c": 4.06}, "sites": [["Ac", "4i", 0, 0.1278, 0], ["Pd", "4j", 0, 0.3104, 0.5], ["Au", "2c", 0.5, 0, 0.5]], "relaxed_in": "r²SCAN", "starting_structure": "a calculated one from the Alexandria database"}, "ground_state": {"method": "r²SCAN", "program": "our DFT code", "energy_above_hull_meV_per_atom": 2, "magnetic_order": "none"}, "run_times": {"this_property": ["Our DFT code, r²SCAN single point with Bader charges (5 atoms, 672 k-points): 52 s on 4 vCPUs (Intel Xeon)."]}}